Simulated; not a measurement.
{"formula": "Sc2SnO", "space_group": "Pnma", "property": "magnetic ground state among collinear orders", "method": {"name": "r²SCAN", "program": "dft", "known_error": "On metals with no moment on V to Ni or in an f shell in our tests, it told rightly whether a magnet has a net moment or is an antiferromagnet in 4 of 7, gave moments to 7 of 18 that have no magnetic order, and made weak magnets' moments several times too large. Its competing phases and elements may have used one too. Put on one zero, their energies agreed within 0.13 meV per atom in nine of ten, but about one magnetic run in fifty ended in another state."}, "notes": ["The moments are spins alone, and a site's is that within a sphere whose radius is about 0.4 of its atom's shortest bond.", "A label such as Sc1 counts that element's sites, in the structure's order.", "The values with spin–orbit coupling rest on a further run, with no atom moved and the spins started along c. All the others leave it out.", "The polarisation is averaged over about 0.1 eV."], "caution": "Some of these results are doubtful; see the notes after them.", "structure": {"cell": {"a": 9.743, "b": 3.442, "c": 9.284}, "sites": [["Sc", "4c", 0.0724, 0.25, 0.1949], ["Sc", "4c", 0.1241, 0.25, 0.5634], ["Sn", "4c", 0.1891, 0.25, 0.8794], ["O", "4c", 0.487, 0.25, 0.1086]], "relaxed_in": "r²SCAN", "starting_structure": "a calculated one from the Alexandria database"}, "values": {"magnetic_order": "ferromagnetic", "kind_of_order_is_decided_in_this_method": true, "net_moment_μB_per_formula_unit": 0.54, "magnetisation_T": 0.081, "site_moments_μB": {"Sc1": 0.16, "Sc2": 0.04}, "spin_polarisation_at_fermi_level_percent": 8, "with_spin_orbit": {"net_spin_moment_μB_per_formula_unit": 0.47}, "without_it_on_the_same_k_points": {"net_spin_moment_μB_per_formula_unit": 0.47}, "list_of_orders": [{"order": "parallel spins", "energy_meV_per_magnetic_atom": 0}, {"order": "no moments", "energy_meV_per_magnetic_atom": 8.8}]}, "ground_state": {"method": "r²SCAN", "program": "dft", "energy_above_hull_meV_per_atom": 95}, "notes_on_the_results": {"notes": ["By their coarse meshes of k-points, the list's energies can be several meV off.", "DFT often gives a metal weak moments that the real one lacks, so this one's may not be real.", "This is the lowest state found from ten collinear starts. The list's distances and energies, per magnetic atom, are from rougher runs with fewer k-points, on the structure relaxed from parallel spins. With the two compared states relaxed and with the full k-points, the best other state lies 5.2 meV per magnetic atom higher. The atoms that count as magnetic here are half of the Sc."]}}